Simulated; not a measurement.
{"formula": "Eu2AgGa7", "space_group": "P-4m2", "property": "Bader charges", "method": {"name": "r²SCAN, with Bader's analysis of the density", "program": "our DFT code", "known_error": "In our tests on over 100 crystals, our DFT code's and VASP's mean charges of an element differed by 0.01 e in the median, and by about 0.3 e at most, in perchlorates, where our DFT code's match a calculation with all the electrons."}, "notes": ["Sites are numbered by element in the order of the structure's list, and are given only where an element's atoms differ by 0.05 e or more.", "A Bader charge is not an oxidation state: in a salt it's usually smaller, and in an alloy it also counts how the atoms share the space.", "Our own script averages the atoms' charges, and gives any maximum of the density on a bond between two like atoms of a non-metal or metalloid to those atoms.", "Electrons between the atoms, as in an electride, count as an atom's unless the density has a maximum there.", "The remaining notes are on the crystal's structure and ground state.", "r²SCAN puts Eu's filled 4f levels too high, which narrows the gap of a compound of divalent Eu or closes it, and its volume can be 5% too small.", "r²SCAN can choose the wrong magnetic order in a metal."], "caution": "The crystal's structure or ground state is in some doubt; see the notes after the results.", "values": {"mean_charges_e": {"Eu": 1.32, "Ag": -0.53, "Ga": -0.3}, "charges_of_unlike_sites_e": {"Ga1": -0.15, "Ga2": -0.24, "Ga3": -0.23, "Ga4": -0.44, "Ga5": -0.31}, "mean_basin_volumes_Å3": {"Eu": 20.7, "Ag": 21.8, "Ga": 19.8}}, "structure": {"cell": {"a": 4.329, "c": 10.766}, "sites": [["Eu", "2g", 0, 0.5, 0.2541], ["Ag", "1a", 0, 0, 0], ["Ga", "1b", 0.5, 0.5, 0], ["Ga", "1c", 0.5, 0.5, 0.5], ["Ga", "1d", 0, 0, 0.5], ["Ga", "2g", 0, 0.5, 0.6344], ["Ga", "2g", 0, 0.5, 0.8646]], "relaxed_in": "r²SCAN", "starting_structure": "a calculated one from the Materials Project"}, "ground_state": {"method": "r²SCAN", "program": "our DFT code", "energy_above_hull_meV_per_atom": 0, "magnetic_order": "antiferromagnetic", "kind_of_order_is_decided_in_this_method": false}, "notes_on_the_results": {"notes": ["The remaining notes are on the crystal's structure and ground state.", "The magnetic order is undecided, since the lowest states are too close to rank with confidence."]}, "run_times": {"this_property": ["Our DFT code, r²SCAN single point with Bader charges (10 atoms, 432 k-points, spin-polarised): 85 s on 16 vCPUs (Intel Xeon)."]}}